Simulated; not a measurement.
{"formula": "Sc12Ir3Br16", "space_group": "P-1", "property": "orbital make-up of the electronic states", "method": {"name": "r²SCAN+rVV10, with Löwdin's projections of the states", "program": "our DFT code", "known_error": "In our tests on 61 crystals, our DFT code and VASP agreed within 0.05 eV on a centre and 1 point on a share nine times in ten, but another choice of orbitals often changes a share by 10 to 60% of itself, and typically moves a centre by 0.1 eV, or by 0.3 for an early metal's d and 0.7 for a metal's p."}, "notes": ["Our DFT code projects the states on free atoms' orbitals, made orthogonal by Löwdin's method, and our own script averages over energy, so counts and shares are approximate.", "A shell's centre is the mean energy of the middle 80% of its filled states, over all its element's atoms, and its marks are the means around their 10% and 90% points. Its count includes its share of the bonds, so a formally empty shell has one too.", "Energies are from the Fermi level, and states are counted down to −12 eV, or −17 for Sc 3d and Br 4p. A shell may have gaps between its marks, so its centre is a mean and needn't be a level. Weight in a distant band can pull a mark far out, and the centre too.", "Densities of states are of both spins, and are converged to about 5%, except beside narrow peaks and in dips. Those at the Fermi level are averaged over about 0.1 eV, so beside a steep edge they take in its tail.", "The rest of the states lies in shells that aren't named, such as most elements' outer s, or in no orbital, as between the atoms. Most metals' empty p shells aren't projected on, so their neighbours' counts and shares take in part of that weight.", "The d shell of Sc is wide enough to take in part of the neighbours' states, so its weight in the filled states and at the Fermi level can be too high.", "These states are calculated without spin–orbit coupling, which would split Br 4p and Ir 5d.", "The remaining notes are on the crystal's structure and ground state.", "The ground state's band edges weren't searched for again with spin–orbit coupling, so its gap with that may be too wide. The ground state's two gaps alone don't show whether spin–orbit coupling has inverted the bands.", "Without a U, r²SCAN+rVV10 can turn an insulating oxide or halide with moments into a metal.", "r²SCAN+rVV10 can give a metal moments that are too large, or that the real one lacks, and can choose the wrong order."], "caution": "The crystal's structure or ground state is in some doubt; see the notes after the results.", "values": {"filled_shells": {"Sc 3d": {"electrons_per_atom": 1.8, "centre_eV": -2.75, "lower_mark_eV": -6.6, "upper_mark_eV": -0.2}, "Ir 5d": {"electrons_per_atom": 7.9, "centre_eV": -3.02, "lower_mark_eV": -4.3, "upper_mark_eV": -2.1}, "Br 4p": {"electrons_per_atom": 5.4, "centre_eV": -4.54, "lower_mark_eV": -5.7, "upper_mark_eV": -3.3}}, "states_at_the_fermi_level_per_eV_per_atom": 0.28, "mean_states_per_eV_per_atom_in_ranges_from_the_fermi_level": {"−1.5 to 0 eV": 0.26, "−0.3 to 0 eV": 0.47, "0 to 0.3 eV": 0.11, "0 to 1.5 eV": 0.46}, "shares_at_the_fermi_level_percent": {"Sc 3d": 73, "Br 4p": 8, "the rest": 18}, "states_at_the_fermi_level_per_eV_per_atom_of_its_element": {"Sc 3d": 0.53, "Ir 5d": 0.013, "Br 4p": 0.043}}, "structure": {"cell": {"a": 8.873, "b": 10.497, "c": 11.184, "alpha": 116.48, "beta": 102.13, "gamma": 101.84}, "sites": [["Sc", "2i", 0.0771, 0.7451, 0.844], ["Sc", "2i", 0.1379, 0.0367, 0.811], ["Sc", "2i", 0.2247, 0.9637, 0.1893], ["Sc", "2i", 0.286, 0.2564, 0.1561], ["Sc", "2i", 0.3947, 0.8401, 0.7477], ["Sc", "2i", 0.4546, 0.7902, 0.0236], ["Ir", "1a", 0, 0, 0], ["Ir", "2i", 0.3405, 0.0004, 0.999], ["Br", "2i", 0.0637, 0.7441, 0.5947], ["Br", "2i", 0.0771, 0.914, 0.3552], ["Br", "2i", 0.1621, 0.6569, 0.0369], ["Br", "2i", 0.1989, 0.4963, 0.296], ["Br", "2i", 0.3107, 0.3429, 0.9571], ["Br", "2i", 0.331, 0.569, 0.739], ["Br", "2i", 0.4009, 0.2574, 0.4053], ["Br", "2i", 0.4453, 0.0655, 0.6838]], "relaxed_in": "r²SCAN+rVV10", "starting_structure": "a calculated one from the Materials Project"}, "ground_state": {"method": "r²SCAN+rVV10", "program": "our DFT code", "energy_above_hull_meV_per_atom": 0, "magnetic_order": "ferromagnetic", "kind_of_order_is_decided_in_this_method": false}, "notes_on_the_results": {"notes": ["Within 1.5 eV of the Fermi level the density of states, per eV and atom and averaged over about 0.1 eV, is highest (1.25) at +1.00 eV. Unaveraged, it is under 0.002, as in a gap or a very light band, from about +0.07 to +0.93 eV.", "The remaining notes are on the crystal's structure and ground state.", "The magnetic order is undecided, since a rougher run with opposed spins, which are slight within the atomic spheres, ended near or below parallel spins and wasn't followed up.", "The ground state's Fermi level lies less than 0.1 eV below a gap of about 0.9 eV, with 1 hole between them for every 31 atoms."]}, "run_times": {"this_property": ["Our DFT code, r²SCAN+rVV10 single point with density of states (31 atoms, 80 k-points, 448-point k-mesh for the density of states, spin-polarised): 15 min on 16 vCPUs (AMD EPYC)."]}}